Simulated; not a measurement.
{"formula": "Sc3MgZn4", "space_group": "I4/mmm", "property": "orbital make-up of the electronic states", "method": {"name": "r²SCAN, with Löwdin's projections of the states", "program": "our DFT code", "known_error": "In our tests on 61 crystals, our DFT code and VASP agreed within 0.05 eV on a centre and 1 point on a share nine times in ten, but another choice of orbitals often changes a share by 10 to 60% of itself, and typically moves a centre by 0.1 eV, or by 0.3 for an early metal's d and 0.7 for a metal's p."}, "notes": ["Our DFT code projects the states on free atoms' orbitals, made orthogonal by Löwdin's method, and our own script averages over energy, so counts and shares are approximate.", "A shell's centre is the mean energy of the middle 80% of its filled states, over all its element's atoms, and its marks are the means around their 10% and 90% points. Its count includes its share of the bonds, so a formally empty shell has one too.", "In our tests against measurement (in arXiv:1505.05245 and arXiv:2007.11150), r²SCAN put the d states of Zn and Cd 1.6 to 3.2 eV too high.", "Energies are from the Fermi level, and states are counted down to −17 eV. A shell may have gaps between its marks, so its centre is a mean and needn't be a level. Weight in a distant band can pull a mark far out, and the centre too.", "Densities of states are of both spins, and are converged to about 5%, except beside narrow peaks and in dips. Those at the Fermi level are averaged over about 0.1 eV, so beside a steep edge they take in its tail.", "The rest of the states lies in shells that aren't named, such as most elements' outer s, or in no orbital, as between the atoms. Most metals' empty p shells aren't projected on, so their neighbours' counts and shares take in part of that weight.", "The d shell of Sc is wide enough to take in part of the neighbours' states, so its weight in the filled states and at the Fermi level can be too high."], "values": {"filled_shells": {"Sc 3d": {"electrons_per_atom": 2.3, "centre_eV": -1.63, "lower_mark_eV": -4.7, "upper_mark_eV": -0.3}, "Zn 3d": {"electrons_per_atom": 9.9, "centre_eV": -7.37, "lower_mark_eV": -7.5, "upper_mark_eV": -7.2}}, "states_at_the_fermi_level_per_eV_per_atom": 0.4, "mean_states_per_eV_per_atom_in_ranges_from_the_fermi_level": {"−1.5 to 0 eV": 0.59, "−0.3 to 0 eV": 0.37, "0 to 0.3 eV": 0.59, "0 to 1.5 eV": 0.53}, "shares_at_the_fermi_level_percent": {"Sc 3d": 68, "Zn 3d": 1, "the rest": 31}, "states_at_the_fermi_level_per_eV_per_atom_of_its_element": {"Sc 3d": 0.72, "Zn 3d": 0.008}}, "structure": {"cell": {"a": 4.629, "c": 13.407}, "sites": [["Sc", "2a", 0, 0, 0], ["Sc", "4e", 0, 0, 0.2572], ["Mg", "2b", 0, 0, 0.5], ["Zn", "8g", 0, 0.5, 0.1213]], "relaxed_in": "r²SCAN", "starting_structure": "a guess, made by putting other elements into another crystal's structure, and relaxing or resizing it with learned potentials"}, "ground_state": {"method": "r²SCAN", "program": "our DFT code", "energy_above_hull_meV_per_atom": 0, "magnetic_order": "none"}, "notes_on_the_results": {"notes": ["Within 1.5 eV of the Fermi level the density of states, per eV and atom and averaged over about 0.1 eV, is highest (0.91) at the upper end of that range. Within 1.5 eV of the Fermi level it is lowest (0.32) at +1.10 eV."]}, "run_times": {"this_property": ["Our DFT code, r²SCAN single point with density of states (8 atoms, 8×8×8 k-mesh, 15×15×15 k-mesh for the density of states): 13 s on 16 vCPUs (AMD EPYC)."]}}